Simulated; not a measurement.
{"formula": "Ba3AgNb2O9", "space_group": "C2/m", "property": "lattice thermal conductivity", "of": {"temperature_K": 300}, "method": {"name": "harmonic phonons by finite displacements in r²SCAN", "program": "Our DFT code for the forces and phonopy 4.13 for the interpolation, with our own scripts for the force constants and sums", "known_error": "In our tests of r²SCAN, 11 of 136 crystals with a measured structure had an imaginary mode, and in 7 crystals whose lowest mode was at 20i to 73i cm⁻¹, VASP's lay within 9 cm⁻¹ of it."}, "notes": ["Its magnetic state has less symmetry than its space group, as has any distortion that comes with it, which can split modes, and where it makes two kinds of one named point, the softer is listed.", "Wavevectors q are in the reciprocal axes of the conventional cell.", "The remaining notes are on the crystal's structure and ground state.", "r²SCAN can choose the wrong magnetic order, or give one to a crystal that really has none."], "caution": "Some of these results are doubtful; see the notes after them.", "structure": {"cell": {"a": 10.348, "b": 5.785, "c": 7.293, "beta": 93.5}, "sites": [["Ag", "2a", 0, 0, 0], ["Ba", "2c", 0, 0, 0.5], ["Ba", "4i", 0.3318, 0, 0.1657], ["Nb", "4i", 0.3383, 0, 0.6694], ["O", "2d", 0, 0.5, 0.5], ["O", "4f", 0.25, 0.25, 0.5], ["O", "4i", 0.1952, 0, 0.8164], ["O", "8j", 0.0743, 0.2591, 0.1888]], "relaxed_in": "r²SCAN", "starting_structure": "a calculated one from the Alexandria database"}, "values": {"conductivity_W_per_m_K": null}, "ground_state": {"method": "r²SCAN", "program": "our DFT code", "energy_above_hull_meV_per_atom": 24, "magnetic_order": "antiferromagnetic"}, "notes_on_the_results": {"notes": ["No conductivity was calculated, since the Boltzmann equation needs every phonon to be real.", "There are imaginary modes at 1 of the 8 wavevectors that were calculated. The lowest calculated mode is 40i cm⁻¹ at q = (0, 0, 1/2). It has 86% of its kinetic energy on O. O moves furthest. So the crystal would distort at 0 K, unless zero-point motion prevents it. Heat can make such a structure stable, which harmonic phonons can't show.", "The remaining notes are on the crystal's structure and ground state.", "The crystal's relaxation began in space group P-3m1 with 15 atoms in the primitive cell, and didn't keep that symmetry.", "Without a U, the gap in r²SCAN of a compound with moments on an open d shell can be several times too narrow."]}, "run_times": {"this_property": ["Our DFT code, r²SCAN single point, 232 runs (spin-polarised): from 69 s (30 atoms, 192 k-points) to 11 min (60 atoms, 96 k-points) on 16 vCPUs, summing to 17 h.", "Our DFT code, PBEsol+U single point, 3 runs (30 atoms, spin-polarised): from 12 s (24 k-points) to 27 s (96 k-points) on 16 vCPUs (Intel Xeon), summing to 54 s.", "Our DFT code, PBEsol+U search for the lowest filling of the orbitals (30 atoms, 8 k-points, spin-polarised, light settings): 24 s on 4 vCPUs (Intel Xeon).", "Our DFT code, PBEsol+U relaxation (30 atoms, 60 k-points, spin-polarised, 8 steps): 45 s on 16 vCPUs (Intel Xeon).", "Our DFT code, PBEsol+U single point with band energies, 3 runs (30 atoms, 96 k-points, spin-polarised): from 28 s (bands at 15 k-points) to 74 s (bands at 179 k-points) on 16 vCPUs (Intel Xeon), summing to 2.4 min.", "Our DFT code, PBEsol+U DFPT permittivity and Born charges with their ground state (30 atoms, 60 k-points, further k-points of its own for the field's response, spin-polarised): 8.5 min on 16 vCPUs (Intel Xeon).", "phonopy, phonon spectrum and thermal properties from given force constants (15 atoms): 8 s on 4 vCPUs (AMD EPYC).", "phonopy, phonon density of states from given force constants (15 atoms): 4 s on 4 vCPUs (AMD EPYC).", "Together these used 280 vCPU-hours."]}}